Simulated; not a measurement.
{"formula": "K2ThSnS4", "space_group": "P2/m", "property": "effective masses", "method": {"name": "r²SCAN+rVV10 without spin–orbit coupling or phonons, as the bare bands' conductivity masses, averaged over each edge's carriers at 300 K", "program": "The DFT code and BoltzTraP2 26.3.1", "known_error": "We have no test on the bands of thorium, whose masses depend strongly on the functional."}, "notes": ["A carrier's mass is the harmonic mean over directions.", "The distance to the next band is the least at one k-point, among the states within 0.1 eV of the edge.", "In reality an actinide's 5f bands are much changed by spin–orbit coupling and by correlation, which are left out, so the figures for any edge that is made of them are only a rough guide.", "Coordinates of k are in the reciprocal axes of the conventional cell.", "The remaining notes are on the crystal's structure and ground state.", "The gap in r²SCAN+rVV10 is typically 20 to 30% too narrow, by our tests."], "structure": {"cell": {"a": 7.33, "b": 4.197, "c": 7.562, "beta": 108.18}, "sites": [["K", "1a", 0, 0, 0], ["K", "1e", 0.5, 0.5, 0], ["Th", "1f", 0, 0.5, 0.5], ["Sn", "1g", 0.5, 0, 0.5], ["S", "2m", 0.2259, 0, 0.7088], ["S", "2n", 0.2474, 0.5, 0.2906]], "relaxed_in": "r²SCAN+rVV10", "starting_structure": "a calculated one from the Alexandria database"}, "values": {"electron_mass_mₑ": 0.97, "electron_masses_by_direction_mₑ": {"along b": 0.66, "at 2° from [101]": 0.72, "at 4° from [10−1]": 5.7}, "electron_density_of_states_mass_mₑ": 1.3, "effective_density_of_conduction_states_at_300_K_per_cm3": 3.6e+19, "conduction_bottom_at": "Γ", "distance_to_the_next_conduction_band_eV": 0.46, "hole_mass_mₑ": 0.69, "hole_masses_by_direction_mₑ": {"at 6° from a": 0.31, "along b": 1.3, "at 6° from the normal to the ab plane": 3.2}, "hole_density_of_states_mass_mₑ": 1.0, "effective_density_of_valence_states_at_300_K_per_cm3": 2.5e+19, "valence_top_at": "zone-boundary point k = (0.5, 0, 0)", "distance_to_the_next_valence_band_eV": 1.41}, "ground_state": {"method": "r²SCAN+rVV10", "program": "dft", "energy_above_hull_meV_per_atom": 34, "magnetic_order": "none"}, "run_times": {"this_property": ["r²SCAN+rVV10 single point with band energies (8 atoms, 48 k-points, bands at 72 k-points): 10 s on 4 vCPUs (Intel Xeon).", "r²SCAN+rVV10 single point with band energies, 4 runs (8 atoms, 48 k-points): from 6 s (bands at 288 k-points) to 9 s (bands at 320 k-points) on 16 vCPUs (Intel Xeon), summing to 29 s.", "BoltzTraP2, band interpolation and Boltzmann transport (8 atoms, 3 bands, 576 irreducible k-points): 5 s on 4 vCPUs (Intel Xeon).", "Together these used 8.7 vCPU-minutes."]}}